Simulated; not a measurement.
{"formula": "Ba5SrS6", "space_group": "C2/m", "property": "large polarons", "method": {"name": "r²SCAN+rVV10, by Fröhlich's model and Feynman's solution of it, from the band masses, the Born charges and the vibrations at Γ, with the response to a field in r²SCAN", "program": "dft", "known_error": "In our tests on six simple semiconductors and halides, the electrons' coupling lay within 20% of the value that follows from measurements in five (listed by Devreese, arXiv:cond-mat/0004497) and was half of it in CuCl (whose measured phonon we took from memory), and holes, edges of d or f bands and compounds of Pb, Bi or Po weren't tested."}, "notes": ["Masses are in electron masses, at the polar phonons' energy from each band edge, and α is the Fröhlich coupling. The model leaves out short-range forces, which can trap a carrier whatever its α.", "Here k is in the reciprocal vectors of the cell that is given.", "The remaining notes are on the crystal's structure and ground state.", "The gap in r²SCAN+rVV10 is typically 20 to 30% too narrow, by our tests."], "structure": {"cell": {"a": 7.757, "b": 13.432, "c": 7.753, "beta": 109.51}, "sites": [["Ba", "2a", 0, 0, 0], ["Ba", "4g", 0, 0.3328, 0], ["Ba", "4h", 0, 0.1666, 0.5], ["Sr", "2d", 0, 0.5, 0.5], ["S", "4i", 0.2572, 0, 0.7452], ["S", "8j", 0.2439, 0.3378, 0.7451]], "relaxed_in": "r²SCAN+rVV10", "starting_structure": "a calculated one from the Alexandria database"}, "values": {"electron_frohlich_coupling": null, "electron_polaron_binding_meV": null, "electron_polaron_mass_m_e": null, "hole_frohlich_coupling": 2.96, "hole_polaron_binding_meV": 100, "hole_polaron_mass_m_e": 1.8, "mean_longitudinal_polar_phonon_meV": 32}, "ground_state": {"method": "r²SCAN+rVV10", "program": "dft", "energy_above_hull_meV_per_atom": 10, "magnetic_order": "none"}, "notes_on_the_results": {"notes": ["ε∞ is 4.40 and ε₀ is 12.4, and 1/ε∞ − 1/ε₀, as a mean over directions, is 0.147. The longitudinal polar modes that screen most lie at about 33 meV.", "Electrons, at the zone-boundary point k = (0.5, 0.5, −0.5): the conductivity mass is 0.44, and α uses ⟨√m⟩² = 0.48. Summed over the polar modes, α is 2.08, and with a mean phonon of 32 meV the length √(ħ/2mω) is 15.7 Å. The polaron is bound by 69.1 meV, and its mass is 0.69. With the band's anisotropy, the coupling is taken to add to the polaron's mass as α = 2.31 would in a round band. By direction and band, the masses run from about 0.33 to 1.2 or more, so one mass stands for them only roughly. None of these numbers for the electrons counts as a value, since in r²SCAN+rVV10 another valley at a point near the zone-boundary point k = (0, 1, 0), or a flat stretch of the band, lies within 0.05 eV of their edge, and the model leaves that out.", "Holes, at Γ: the conductivity mass is 0.96, and α uses ⟨√m⟩² = 0.97, over 3 bands. Summed over the polar modes, α is 2.96, and with a mean phonon of 32 meV the length √(ħ/2mω) is 11.1 Å. The polaron is bound by 99.6 meV, and its mass is 1.8. The bands' mixing, which is left out, would make the polaron heavier. By direction and band, the masses run from about 0.25 to 2.7 or more, so one mass stands for them only roughly. Another valley at the zone-boundary point k = (0.5, 0.5, −0.5), 0.13 eV further from the gap, is left out."]}, "run_times": {"this_property": ["r²SCAN+rVV10 finite-difference Γ-point phonons with their ground state (12 atoms, 36 k-points): 77 s on 16 vCPUs (AMD EPYC).", "r²SCAN DFPT permittivity and Born charges with their ground state (12 atoms, 36 k-points, further k-points of its own for the field's response): 22 s on 16 vCPUs (AMD EPYC).", "r²SCAN+rVV10 single point with band energies, 2 runs (12 atoms, 3×3×3 k-mesh): 14 s (bands at 105 k-points) and 15 s (bands at 189 k-points) on 16 vCPUs (AMD EPYC).", "r²SCAN+rVV10 single point with band energies, 5 runs (12 atoms, 3×3×3 k-mesh): from 5 s (bands at 5 k-points) to 6 s (bands at 7 k-points) on 4 vCPUs (AMD EPYC), summing to 28 s.", "Together these used 36 vCPU-minutes."]}}